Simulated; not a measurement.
{"formula": "AsN4S4F5", "space_group": "P2_1/m", "property": "Bader charges", "method": {"name": "r²SCAN+rVV10, with Bader's analysis of the density", "program": "our DFT code", "known_error": "In our tests on over 100 crystals, our DFT code's and VASP's mean charges of an element differed by 0.01 e in the median, and by about 0.3 e at most, in perchlorates, where our DFT code's match a calculation with all the electrons."}, "notes": ["Sites are numbered by element in the order of the structure's list, and are given only where an element's atoms differ by 0.05 e or more.", "A Bader charge is not an oxidation state: in a salt it's usually smaller, and in an alloy it also counts how the atoms share the space.", "Our own script averages the atoms' charges, and gives any maximum of the density on a bond between two like atoms of a non-metal or metalloid to those atoms."], "caution": "The crystal's structure or ground state is in some doubt; see the notes after the results.", "structure": {"cell": {"a": 5.467, "b": 10.859, "c": 7.643, "beta": 108.75}, "sites": [["As", "2e", 0.139, 0.25, 0.1449], ["N", "2e", 0.284, 0.25, 0.945], ["N", "2e", 0.7216, 0.25, 0.622], ["N", "4f", 0.087, 0.0733, 0.6967], ["S", "4f", 0.1954, 0.6138, 0.4037], ["S", "4f", 0.3421, 0.1205, 0.8487], ["F", "2e", 0.0182, 0.25, 0.3283], ["F", "4f", 0.0819, 0.6365, 0.9684], ["F", "4f", 0.3601, 0.1351, 0.2519]], "relaxed_in": "r²SCAN+rVV10", "starting_structure": "a measured one from the Crystallography Open Database"}, "values": {"mean_charges_e": {"As": 3.12, "N": -1.53, "S": 1.63, "F": -0.7}, "charges_of_unlike_sites_e": {"N1": -1.49, "N2": -1.59, "N3": -1.52, "S1": 1.81, "S2": 1.45}, "mean_basin_volumes_Å3": {"As": 5.4, "N": 14.9, "S": 18.1, "F": 15.4}}, "ground_state": {"method": "r²SCAN+rVV10", "program": "our DFT code", "energy_above_hull_meV_per_atom": 271, "magnetic_order": "none"}, "notes_on_the_results": {"notes": ["The remaining notes are on the crystal's structure and ground state.", "In our tests on crystals of molecules, so narrow a gap in r²SCAN+rVV10 was typically 25 to 40% narrower than HSE06's, which may itself be too narrow."]}, "run_times": {"this_property": ["Our DFT code, r²SCAN+rVV10 single point with Bader charges (28 atoms, 108 k-points): 27 s on 16 vCPUs (Intel Xeon)."]}}